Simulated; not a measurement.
{"material": "amorphous Sn₇₂W₁₈Si₁₀ oxide", "nominal_atomic_percent": {"O": 68.55, "Si": 3.14, "Sn": 22.64, "W": 5.66}, "how_its_cells_were_made": "The learned potential PET-MAD-S 1.6 cooled 6 melts of about 102 atoms (starting temperature 3300 to 3700 K) at 73 to 82 K/ps, with its pressure corrected to DFT's, to 45% of their starting temperature, and then to 300 K in a few ps. VASP, in r²SCAN+rVV10 without spin, then relaxed each glass's atoms and volume at 0 K. Springs kept the hot anions from pairing. So fast a quench leaves more disorder than a real glass has, and the composition may really crystallise or unmix.", "cell": "Number 3 of 6. One cell's values scatter about the glass's.", "atoms_in_the_cell": {"O": 69, "Si": 4, "Sn": 23, "W": 5}, "structure": {"method": "A learned potential's quench, last relaxed in r²SCAN+rVV10 by our DFT code.", "cubic_cell_side_angstrom": 11.253, "positions_angstrom": {"O": [[1.05, 4.91, 10.47], [10.39, 9.87, 6.71], [0.93, 4.93, 7.2], [2.27, 9.64, 3.56], [6.51, 6.99, 3.04], [8.39, 9.14, 10.94], [11.11, 7.51, 7.5], [1.11, 3.94, 3.02], [6.23, 0.79, 5.22], [4.0, 7.87, 3.57], [5.8, 6.51, 5.26], [2.02, 6.07, 4.59], [2.96, 10.96, 0.95], [7.73, 11.0, 7.15], [3.14, 3.66, 8.88], [1.74, 1.08, 2.72], [6.27, 3.45, 4.82], [8.37, 2.44, 0.74], [1.6, 8.59, 1.36], [8.47, 2.2, 6.42], [3.25, 0.02, 5.44], [7.89, 2.11, 3.35], [5.01, 4.1, 10.71], [10.13, 6.14, 4.95], [6.13, 10.62, 10.8], [4.58, 0.28, 3.01], [8.23, 0.12, 1.7], [4.0, 2.74, 3.21], [8.46, 5.06, 3.4], [10.56, 1.05, 8.23], [1.69, 10.01, 7.32], [11.06, 10.65, 0.47], [1.9, 2.9, 5.22], [6.23, 8.3, 9.5], [4.4, 5.32, 3.27], [3.87, 8.03, 7.57], [0.62, 8.2, 4.96], [5.28, 9.46, 5.72], [5.74, 1.79, 1.39], [1.41, 11.16, 9.78], [10.22, 4.47, 1.24], [6.64, 1.64, 9.33], [4.52, 1.47, 7.43], [1.24, 8.28, 9.57], [9.7, 4.38, 9.74], [6.2, 8.42, 0.92], [7.82, 5.09, 6.13], [8.4, 8.38, 5.23], [11.2, 0.72, 5.22], [10.4, 9.86, 9.23], [3.41, 6.34, 9.73], [10.78, 9.81, 2.86], [9.09, 0.49, 10.42], [3.81, 8.75, 10.44], [0.14, 6.75, 2.49], [10.37, 1.64, 2.43], [4.08, 1.32, 10.52], [6.36, 9.6, 3.35], [1.93, 1.56, 7.57], [5.57, 6.0, 8.05], [10.29, 3.49, 4.49], [3.97, 10.5, 8.4], [8.86, 10.86, 4.7], [2.49, 3.03, 0.77], [6.11, 3.38, 7.69], [2.8, 6.1, 1.02], [3.8, 4.43, 6.0], [8.52, 8.43, 2.38], [11.25, 2.14, 10.68]], "Si": [[6.9, 8.44, 2.36], [5.06, 6.65, 3.79], [8.83, 1.64, 2.07], [6.77, 9.13, 10.81]], "Sn": [[3.42, 10.73, 10.29], [1.27, 10.55, 1.99], [4.22, 9.93, 4.09], [1.76, 7.64, 3.23], [10.62, 5.08, 3.14], [2.33, 7.58, 11.09], [3.61, 1.59, 1.51], [3.09, 4.56, 10.97], [8.06, 6.51, 4.73], [2.91, 4.24, 4.01], [7.11, 1.08, 11.21], [6.64, 1.47, 7.16], [5.75, 4.8, 6.37], [5.8, 1.86, 3.53], [9.66, 0.54, 6.47], [0.47, 2.11, 3.9], [8.33, 3.49, 4.84], [0.54, 6.39, 5.98], [2.3, 3.55, 7.09], [4.91, 2.74, 9.29], [9.42, 9.81, 1.25], [10.26, 9.37, 4.75], [7.08, 10.12, 5.31]], "W": [[0.37, 9.09, 8.18], [10.85, 3.95, 10.9], [10.82, 0.46, 9.92], [3.05, 0.23, 7.17], [4.72, 7.35, 8.87]]}}, "density": {"method": "The volume that VASP's r²SCAN+rVV10 gave after the learned potential's quench.", "known_error": "It was 4% from the measured density (root mean square) in 45 oxide glasses and dense films.", "g_per_cm3": 5.67}, "thermal_conductivity": {"method": "Calculated by the harmonic theory of Allen and Feldman, in r²SCAN+rVV10 without spin, by our plane-wave PAW DFT code. That relaxed the cell's atoms again at its volume, to 0.003 eV/Å, and found its force constants by perturbation theory, at 500 eV and Γ. They were interpolated to 4×4×4 wavevectors, with the long-ranged forces of the Born charges. A mode's diffusivity sums its couplings to the others by the heat flux, and we gave that sum's delta function a Gaussian's standard deviation of 1.2 meV, which is four spacings of the lower half of the modes. The modes have Bose–Einstein statistics, and the structure is frozen at every temperature. Anharmonicity, the long free paths of sound waves, any electrons' heat and a film's interfaces are left out.", "known_error": "It usually reads low, and it failed its check on films. For about 55 bulk oxide glasses at room temperature, it gave a median 0.8 of the measured value, and 0.65 to 1.1 for eight in ten. About a quarter of those were measured as diffusivities, which we multiplied by our own heat capacities. For 19 oxide and nitride films the median was 0.8 too, but that range was 0.5 to 1.6, and it predicted the changes between one laboratory's films no better than assuming none. In–Zn and In–Ga–Zn oxides read 0.45 to 0.75, and no oxide of Hf or Zr could be checked. Other temperatures are nearly unchecked, and the cold values can be much lower still, as Si₃N₄'s was at 100 K.", "at_300_k_w_per_m_k": 0.611, "along_x_y_and_z_at_300_k_w_per_m_k": [0.632, 0.633, 0.567], "by_temperature_w_per_m_k": {"100 K": 0.342, "150 K": 0.448, "200 K": 0.521, "250 K": 0.573, "300 K": 0.611, "400 K": 0.658, "500 K": 0.686, "600 K": 0.703}}, "dielectric_response": {"method": "Perturbation theory in r²SCAN+rVV10 by our DFT code, on a shifted 2×2×2 mesh, with the ions' part from the harmonic modes at Γ. One soft mode can dominate that part in a cell.", "known_error": "These weren't themselves checked against measurements. In 356 oxide cells both constants were a median 2% above those of a method in VASP, whose static constant erred by about 25% against measured oxides. That one was 1.6 to 1.8 times too high for five of nine films with much La or Zr, and only 0.4 to 0.6 of the four highest measured constants, those of Nb₂O₅, SrTa₂O₆, LaLuO₃ and a bismuth borate.", "electronic_dielectric_constant": 3.68, "static_dielectric_constant": 11.4, "mean_born_charges_e": {"O": -1.96, "Si": 3.33, "Sn": 4.11, "W": 5.48}}, "run_times": ["r²SCAN+rVV10 relaxation, perturbation theory with a field and Allen–Feldman sums in our DFT code (101 atoms): 710 s on 16 vCPUs (AMD EPYC)."]}